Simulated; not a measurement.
{"formula": "K2Li2SrF7", "space_group": "C2/m", "property": "magnetic ground state among collinear orders", "method": {"name": "r²SCAN", "program": "dft", "known_error": "On insulators without a U in our tests, it told rightly whether a magnet has a net moment or is an antiferromagnet in 124 of 135, missed measured ordered moments by 0.4 μB on average, and gave an order to 9 of 22 that really have none. Its competing phases and elements may have used any of our builds. Put on one zero, their energies agreed within 0.13 meV per atom in nine of ten, but about one magnetic run in fifty ended in another state."}, "notes": ["The moments are spins alone, and a site's is that within a sphere whose radius is about 0.4 of its atom's shortest bond.", "A label such as F1 counts that element's sites, in the structure's order.", "Where the moments lie on non-metals, the gap in r²SCAN can be far narrower than a hybrid functional's."], "caution": "Some of these results are doubtful; see the notes after them.", "structure": {"cell": {"a": 20.834, "b": 3.985, "c": 3.818, "beta": 97.49}, "sites": [["K", "4i", 0.1822, 0, 0.1928], ["Li", "4i", 0.3998, 0, 0.3833], ["Sr", "2a", 0, 0, 0], ["F", "2d", 0, 0.5, 0.5], ["F", "4i", 0.0851, 0, 0.6039], ["F", "4i", 0.3095, 0, 0.2893], ["F", "4i", 0.4209, 0, 0.8885]], "relaxed_in": "r²SCAN", "starting_structure": "a calculated one from the Alexandria database"}, "values": {"magnetic_order": "ferromagnetic", "kind_of_order_is_decided_in_this_method": false, "net_moment_μB_per_formula_unit": 1.0, "magnetisation_T": 0.074, "site_moments_μB": {"F1": 0.37, "F3": 0.07, "F2": 0.04, "F4": 0.2}, "list_of_orders_from_another_structure_or_filling": [{"order": "parallel spins (0.3 μB on only 1/5 of the F)", "energy_meV_per_magnetic_atom": 0}, {"order": "another order (0.3 μB on only 1/5 of the F)", "energy_meV_per_magnetic_atom": 1.5}, {"order": "spins opposed in 1/4 of the F–F pairs at 3.87 Å (0.3 μB on only 1/5 of the F)", "energy_meV_per_magnetic_atom": 4.9}, {"order": "spins opposed in all of the F–F pairs at 3.87 Å (0.3 μB on only 1/5 of the F)", "energy_meV_per_magnetic_atom": 7.3}]}, "ground_state": {"method": "r²SCAN", "program": "dft", "energy_above_hull_meV_per_atom": 39}, "notes_on_the_results": {"notes": ["By their coarse meshes of k-points, the list's energies can be several meV off.", "The runs in the list of orders had another structure, spin state or filling of the orbitals than the ground state, so their energies don't measure the coupling of its spins.", "The crystal's relaxation began in space group I4/mmm with 12 atoms in the primitive cell, and didn't keep that symmetry.", "The magnetic order is undecided, since the lowest states are too close to rank with confidence. One of them has opposed spins and no net moment, and the values are for another.", "This is the lowest state found from six collinear starts. The list's distances and energies, per magnetic atom, are from rougher runs with fewer k-points, on the structure to which parallel spins first relaxed. With the two compared states relaxed and with the full k-points, the best other state of short period (spins opposed in half of the pairs at 2.62 Å and half at 3.87 Å) lies 1.4 meV per magnetic atom higher. An order that turns over less often, as with two layers up and two down, or unevenly, as with one spin in four, lies closer to parallel spins, at +0.8 meV per magnetic atom with the full k-points, but isn't counted as the best other state. The gap depends on the order: in r²SCAN and on the same k-points, another state, with opposed spins and no net moment, has a gap that is 0.07 eV wider. The list leaves out further states, from +8.1 up. The atoms that count as magnetic here are 3/7 of the F.", "Parallel spins gain 30 meV per magnetic atom by a distortion that changes the crystal's symmetry, to which an opposed order led, and the comparison allows for that."]}}